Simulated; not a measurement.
{"subject": "A step of wet etching: the B–N bond of B(NH₂)₂–NHB(NH₂)₂, attacked in water by H₃O⁺ (hydrolysis), with 3 further water molecules", "context": "The cluster is a free molecule that stands for one site of boron nitride, with no lattice to hold it. The etchant is met in acid baths. Clusters and etchants are crossed systematically, so this needn't be a workable etch, and one step's rate isn't a film's etch rate.", "cluster_smiles": "NB(N)[NH:2][B:1](N)N", "etchant_smiles": "[OH3+:3]", "numbered_atoms": "1 is the centre, 2 leaves it, and 3 or an atom like it attacks. Protons on N, O, S and halogens are free to move, so the names are of the starting forms.", "total_charge": 1, "method": {"search": "A learned potential (OrbMol-v2), with a correction for the solvent that we fitted to DFT, searched at random for the complexes, intermediates and saddles, with protons passing directly or by way of the other molecules. It kept only paths on which the named etchant breaks the named bond, though a water may bind the centre too, and which leave the cluster's other bonds whole. So an attack by another of the molecules, on another bond or on a capping group may be faster. Most of that search ran on a quicker network that we taught to copy the potential, which then refined the lowest. All structures are closed shells, so no path by way of radicals, or of the solid's own electrons and holes, was searched.", "structures_and_vibrations": "B3LYP-D4 in PySCF, in a C-PCM continuum of water with SMD's radii (but at least 2 Å for metals), then converged the lowest candidates, followed each saddle downhill to both its ends by relaxations in short steps, and gave the vibrations, by differences of its forces. Its basis is def2-SVP on H to F, and def2-TZVP on heavier atoms without the main groups' f functions, with diffuse functions on N, chalcogens and halogens. Every structure, vibration and energy here is from DFT or beyond. ", "energies": "Final energies are single points by PySCF, in the def2-TZVPD basis with density fitting, in SMD's continuum of water at 25 °C, with SMD18's radii for Br and I and at least 2 Å for each metal. Elements past Kr have def2's scalar-relativistic core potentials, and there is no other relativity, no spin–orbit coupling and no counterpoise correction. The second continuum is C-PCM, with 1.2 times the van der Waals radii (1.32 Å for H, and at least 2.4 Å for metals) and no surface tensions. The values in a vacuum are on the same structures. There most ions with two or more negative charges don't bind their last electrons, which only the basis holds in. CCSD(T) is a composite estimate of its basis limit in a vacuum, with ωB97M-V's solvation energy added: Hartree–Fock in quadruple zeta, MP2's correlation extrapolated from triple and quadruple zeta (both by PySCF), and Psi4's DLPNO-CCSD(T) less its local MP2 in triple zeta, with its normal cut-offs, but for a tight one on pairs and looser ones on triples. The bases are jun-cc-pV(n+d)Z for H, B to F and Al to Cl, cc-pwCVnZ for the d block, and aug-cc-pwCVnZ less its highest diffuse shell for the heavier p block, with core potentials from Cu on. The d block's outer cores and the heavier p block's d shells are correlated, and other cores are frozen. On 14 small reactions of ours, the local approximation was 0.014 eV (0.6% of their mean size) from canonical CCSD(T) on average, and at most 0.04 eV (3%), and bound every complex a little too weakly.", "charges_and_bond_orders": "Charges, Wiberg's bond orders (both in intrinsic atomic orbitals) and frontier levels are ωB97M-V's in SMD. Atoms are numbered by their lines in that point's own structure, and angles are in degrees.", "free_energies": "A free energy adds to each method's energy the zero-point and thermal terms of a rigid rotor and harmonic oscillator, with Grimme's free-rotor entropy for soft modes, at 1 mol/L. Each state is the lowest arrangement that was found for it, with no symmetry number or entropy of conformers, so values are for one bond. Changes of conformer and of hydrogen bonds, the moves of protons away from an intermediate's centre or within the reactants' and products' complexes, and a metal's uptake of water are all taken to be fast.", "barriers_and_rates": "The barrier is the largest rise in free energy along the path, from the separate reactants, their complex, or any intermediate that is reached before that rise's top. B3LYP-D4, with estimated thermal terms, judges which minima off the path are so reached. But where such a minimum seemed deep enough to raise the barrier, and its way in lay within about 30 kJ/mol of that top, ωB97M-V at 25 °C settles it for all methods. Every method's barrier is along the path that is lowest by ωB97M-V, which needn't be its own lowest. Rates are Eyring's, with no tunnelling or recrossing. The continuum is that of pure water at 25 °C at every temperature, which is a rough stand-in for a hot or concentrated bath, and its own entropy is counted in the energy. Bringing molecules together costs a gas's entropy here, so a barrier from the separate reactants probably grows too fast with temperature, by roughly 15 kJ/mol in 100 K, and these rates give no reliable activation energy."}, "known_errors": "These calculations missed their check against measurements, in every method. On 31 measured rates of molecules in water, ωB97M-V's barriers are 13 kJ/mol (17%) off on average, which is over a hundredfold in rate. It orders 49 of 53 clearly different pairs of molecules' rates rightly, but its differences are about as far off as the measured ones are large. Against 19 etch rates of Si, Ge and their compounds, each taken as one site's barrier, it's 27 kJ/mol (30%) off, and orders only 16 of 21 clear pairs rightly, so it doesn't predict selectivities. Its 22 activation energies are 30 kJ/mol (51%) too low on average. No molecule tested an oxidation, fluoride's attack on Si, or any bond of Si or Ge but Si–O, and nothing tested HfO₂, ZrO₂, a low-k film or any III–V compound but AlN. Water's own path also runs in such a bath, so a barrier above water's doesn't mean that this etchant slows the step. In our own tests, three new searches in place of the one, with an earlier and less thorough way of following them up, moved 102 barriers by 4 kJ/mol (6%) on average, 13 of them by over 10, and by at most 26. Converging and vibrating the structures again in a triple-zeta basis on every atom moved 21 smaller cases' barriers by 1.2 kJ/mol (1.4%) on average, and by at most 4. The forces leave out the grid's response. Adding it, on a finer grid, moved 34 structures' free energies by 0.3 kJ/mol on average (0.4% of a typical barrier), and by at most 3.", "separate_reactants": {"about": "The zero of every level is the cluster alone at 1 mol/L, and the etchant together with its waters at 1 mol/L, each in the continuum.", "cluster": {"centre": "B5", "centre's_charge": 0.74, "centre's_neighbours": [{"atoms": "B5–N4", "group": "NH(B), which leaves", "length_ang": 1.448, "bond_order": 0.99, "charge": -0.86, "hydrogen_bonds_accepted": 0}, {"atoms": "B5–N6", "group": "NH₂", "length_ang": 1.434, "bond_order": 1.1, "charge": -0.85, "hydrogen_bonds_accepted": 0, "angle_from_the_leaving_atom": 119}, {"atoms": "B5–N7", "group": "NH₂", "length_ang": 1.436, "bond_order": 1.08, "charge": -0.86, "hydrogen_bonds_accepted": 0, "angle_from_the_leaving_atom": 122}], "highest_filled_eV": -8.926, "lowest_empty_eV": 0.605}, "etchant_with_its_waters": {"molecules": "H₃O⁺ + 3 H₂O", "highest_filled_eV": -12.24, "imaginary_modes_counted_as_real_per_cm": ["30i"]}}, "mechanism": "associative: the centre takes a new group, and the bond breaks afterwards", "lowest_path_found": [{"point": "the reactants' complex", "molecules": "B₂H₁₀N₅⁺ + 4 H₂O", "free_energy_at_25_C_kJ_per_mol": {"ωB97M-V": -6.1, "PBE0-D3(BJ)": -13.6, "r²SCAN-D4": -12.8, "LC-ωPBE-D3(BJ)": -4.9, "ωB97M-V in C-PCM": -5.2}, "energy_without_thermal_terms_by_ωB97M-V_kJ_per_mol": -89.8, "centre": "B5", "centre's_charge": 0.8, "centre's_neighbours": [{"atoms": "B5–N4", "group": "NH(B), which leaves", "length_ang": 1.418, "bond_order": 1.09, "charge": -0.83, "hydrogen_bonds_accepted": 0}, {"atoms": "B5–N6", "group": "NH₃", "length_ang": 1.538, "bond_order": 0.76, "charge": -0.66, "hydrogen_bonds_accepted": 0, "angle_from_the_leaving_atom": 120}, {"atoms": "B5–N7", "group": "NH₂", "length_ang": 1.401, "bond_order": 1.23, "charge": -0.81, "hydrogen_bonds_accepted": 0, "angle_from_the_leaving_atom": 124}]}, {"point": "saddle 1", "what": "Between the two ends of its descents, B5–O9 forms.", "unstable_mode_per_cm": "215i", "that_mode_mostly_changes": ["B5–O9"], "free_energy_at_25_C_kJ_per_mol": {"ωB97M-V": 22.3, "PBE0-D3(BJ)": 20.6, "r²SCAN-D4": 18.1, "LC-ωPBE-D3(BJ)": 23.8, "ωB97M-V in C-PCM": 20.6}, "energy_without_thermal_terms_by_ωB97M-V_kJ_per_mol": -62.8, "centre": "B5", "centre's_charge": 0.78, "centre's_neighbours": [{"atoms": "B5–N4", "group": "NH(B), which leaves", "length_ang": 1.45, "bond_order": 0.98, "charge": -0.84, "hydrogen_bonds_accepted": 0}, {"atoms": "B5–N6", "group": "NH₃", "length_ang": 1.576, "bond_order": 0.71, "charge": -0.64, "hydrogen_bonds_accepted": 0, "angle_from_the_leaving_atom": 114}, {"atoms": "B5–N7", "group": "NH₂", "length_ang": 1.436, "bond_order": 1.09, "charge": -0.85, "hydrogen_bonds_accepted": 0, "angle_from_the_leaving_atom": 123}, {"atoms": "B5–O9", "group": "OH₂", "length_ang": 1.944, "bond_order": 0.32, "charge": -0.68, "hydrogen_bonds_accepted": 0, "angle_from_the_leaving_atom": 100}]}, {"point": "intermediate 1", "what": "an adduct", "molecules": "B₂H₁₂N₅O⁺ + 3 H₂O", "free_energy_at_25_C_kJ_per_mol": {"ωB97M-V": 11.2, "PBE0-D3(BJ)": 4.7, "r²SCAN-D4": 3.6, "LC-ωPBE-D3(BJ)": 7.1, "ωB97M-V in C-PCM": 4.2}, "energy_without_thermal_terms_by_ωB97M-V_kJ_per_mol": -77.7, "centre": "B5", "centre's_charge": 0.77, "centre's_neighbours": [{"atoms": "B5–N4", "group": "NH(B), which leaves", "length_ang": 1.492, "bond_order": 0.89, "charge": -0.85, "hydrogen_bonds_accepted": 0}, {"atoms": "B5–N6", "group": "NH₃", "length_ang": 1.623, "bond_order": 0.64, "charge": -0.65, "hydrogen_bonds_accepted": 0, "angle_from_the_leaving_atom": 108}, {"atoms": "B5–N7", "group": "NH₂", "length_ang": 1.486, "bond_order": 0.96, "charge": -0.88, "hydrogen_bonds_accepted": 0, "angle_from_the_leaving_atom": 116}, {"atoms": "B5–O9", "group": "OH₂", "length_ang": 1.583, "bond_order": 0.6, "charge": -0.61, "hydrogen_bonds_accepted": 0, "angle_from_the_leaving_atom": 112}]}, {"point": "saddle 2", "what": "Between the two ends of its descents, H28 moves from O9 to O11.", "unstable_mode_per_cm": "327i", "that_mode_mostly_changes": ["O9–H28", "O11–H28"], "free_energy_at_25_C_kJ_per_mol": {"ωB97M-V": 15.3, "PBE0-D3(BJ)": 4.3, "r²SCAN-D4": 0.1, "LC-ωPBE-D3(BJ)": 7.7, "ωB97M-V in C-PCM": 12.6}, "energy_without_thermal_terms_by_ωB97M-V_kJ_per_mol": -64.1, "centre": "B5", "centre's_charge": 0.78, "centre's_neighbours": [{"atoms": "B5–N4", "group": "NH(B), which leaves", "length_ang": 1.492, "bond_order": 0.89, "charge": -0.85, "hydrogen_bonds_accepted": 0}, {"atoms": "B5–N6", "group": "NH₂", "length_ang": 1.516, "bond_order": 0.89, "charge": -0.85, "hydrogen_bonds_accepted": 1, "angle_from_the_leaving_atom": 112}, {"atoms": "B5–N7", "group": "NH₃", "length_ang": 1.647, "bond_order": 0.6, "charge": -0.66, "hydrogen_bonds_accepted": 0, "angle_from_the_leaving_atom": 109}, {"atoms": "B5–O9", "group": "OH", "length_ang": 1.51, "bond_order": 0.71, "charge": -0.66, "hydrogen_bonds_accepted": 1, "angle_from_the_leaving_atom": 112}], "other_changing_bonds": [{"atoms": "O9–H28", "length_ang": 1.27, "bond_order": 0.35}, {"atoms": "O11–H28", "length_ang": 1.151, "bond_order": 0.48}]}, {"point": "intermediate 2", "what": "an adduct", "molecules": "B₂H₁₂N₅O⁺ + 3 H₂O", "free_energy_at_25_C_kJ_per_mol": {"ωB97M-V": -22.9, "PBE0-D3(BJ)": -31.8, "r²SCAN-D4": -32.4, "LC-ωPBE-D3(BJ)": -28.4, "ωB97M-V in C-PCM": -33.3}, "energy_without_thermal_terms_by_ωB97M-V_kJ_per_mol": -108.9, "centre": "B5", "centre's_charge": 0.79, "centre's_neighbours": [{"atoms": "B5–N4", "group": "NH(B), which leaves", "length_ang": 1.526, "bond_order": 0.81, "charge": -0.84, "hydrogen_bonds_accepted": 0}, {"atoms": "B5–N6", "group": "NH₃", "length_ang": 1.657, "bond_order": 0.59, "charge": -0.66, "hydrogen_bonds_accepted": 0, "angle_from_the_leaving_atom": 105}, {"atoms": "B5–N7", "group": "NH₂", "length_ang": 1.529, "bond_order": 0.84, "charge": -0.84, "hydrogen_bonds_accepted": 1, "angle_from_the_leaving_atom": 112}, {"atoms": "B5–O11", "group": "OH", "length_ang": 1.456, "bond_order": 0.85, "charge": -0.78, "hydrogen_bonds_accepted": 1, "angle_from_the_leaving_atom": 113}]}, {"point": "saddle 3", "what": "Between the two ends of its descents, H21 moves from O8 to N7.", "unstable_mode_per_cm": "1003i", "that_mode_mostly_changes": ["N7–H21", "O8–H21"], "free_energy_at_25_C_kJ_per_mol": {"ωB97M-V": -17.4, "PBE0-D3(BJ)": -32.1, "r²SCAN-D4": -35.8, "LC-ωPBE-D3(BJ)": -27.2, "ωB97M-V in C-PCM": -26.9}, "energy_without_thermal_terms_by_ωB97M-V_kJ_per_mol": -98.1, "centre": "B5", "centre's_charge": 0.81, "centre's_neighbours": [{"atoms": "B5–N4", "group": "NH(B), which leaves", "length_ang": 1.519, "bond_order": 0.82, "charge": -0.84, "hydrogen_bonds_accepted": 0}, {"atoms": "B5–N6", "group": "NH₃", "length_ang": 1.641, "bond_order": 0.62, "charge": -0.66, "hydrogen_bonds_accepted": 0, "angle_from_the_leaving_atom": 106}, {"atoms": "B5–N7", "group": "NH₂", "length_ang": 1.554, "bond_order": 0.77, "charge": -0.77, "hydrogen_bonds_accepted": 1, "angle_from_the_leaving_atom": 111}, {"atoms": "B5–O11", "group": "OH", "length_ang": 1.447, "bond_order": 0.87, "charge": -0.78, "hydrogen_bonds_accepted": 1, "angle_from_the_leaving_atom": 113}], "other_changing_bonds": [{"atoms": "N7–H21", "length_ang": 1.305, "bond_order": 0.42}, {"atoms": "O8–H21", "length_ang": 1.21, "bond_order": 0.44}]}, {"point": "intermediate 3", "what": "an adduct", "molecules": "B₂H₁₂N₅O⁺ + 3 H₂O", "free_energy_at_25_C_kJ_per_mol": {"ωB97M-V": -63.5, "PBE0-D3(BJ)": -69.2, "r²SCAN-D4": -67.2, "LC-ωPBE-D3(BJ)": -70.0, "ωB97M-V in C-PCM": -70.7}, "energy_without_thermal_terms_by_ωB97M-V_kJ_per_mol": -149.8, "centre": "B5", "centre's_charge": 0.81, "centre's_neighbours": [{"atoms": "B5–N4", "group": "NH(B), which leaves", "length_ang": 1.492, "bond_order": 0.88, "charge": -0.87, "hydrogen_bonds_accepted": 0}, {"atoms": "B5–N6", "group": "NH₃", "length_ang": 1.614, "bond_order": 0.64, "charge": -0.66, "hydrogen_bonds_accepted": 0, "angle_from_the_leaving_atom": 111}, {"atoms": "B5–N7", "group": "NH₃", "length_ang": 1.607, "bond_order": 0.67, "charge": -0.66, "hydrogen_bonds_accepted": 0, "angle_from_the_leaving_atom": 108}, {"atoms": "B5–O11", "group": "OH", "length_ang": 1.444, "bond_order": 0.88, "charge": -0.78, "hydrogen_bonds_accepted": 0, "angle_from_the_leaving_atom": 117}]}, {"point": "saddle 4", "what": "Between the two ends of its descents, H28 moves from O10 to N4.", "unstable_mode_per_cm": "688i", "that_mode_mostly_changes": ["O10–H28", "N4–H28"], "free_energy_at_25_C_kJ_per_mol": {"ωB97M-V": -23.0, "PBE0-D3(BJ)": -36.2, "r²SCAN-D4": -38.9, "LC-ωPBE-D3(BJ)": -37.9, "ωB97M-V in C-PCM": -17.4}, "energy_without_thermal_terms_by_ωB97M-V_kJ_per_mol": -99.5, "note": "By ωB97M-V, with the thermal terms, it lies under a neighbouring minimum, and so is no barrier from that side.", "centre": "B5", "centre's_charge": 0.83, "centre's_neighbours": [{"atoms": "B5–N4", "group": "NH₂(B), which leaves", "length_ang": 1.552, "bond_order": 0.75, "charge": -0.78, "hydrogen_bonds_accepted": 0}, {"atoms": "B5–N6", "group": "NH₃", "length_ang": 1.576, "bond_order": 0.71, "charge": -0.66, "hydrogen_bonds_accepted": 0, "angle_from_the_leaving_atom": 111}, {"atoms": "B5–N7", "group": "NH₃", "length_ang": 1.608, "bond_order": 0.66, "charge": -0.66, "hydrogen_bonds_accepted": 0, "angle_from_the_leaving_atom": 107}, {"atoms": "B5–O11", "group": "OH", "length_ang": 1.426, "bond_order": 0.93, "charge": -0.76, "hydrogen_bonds_accepted": 0, "angle_from_the_leaving_atom": 116}], "other_changing_bonds": [{"atoms": "N4–H28", "length_ang": 1.208, "bond_order": 0.49}, {"atoms": "O10–H28", "length_ang": 1.322, "bond_order": 0.34}]}, {"point": "intermediate 4", "what": "an adduct", "molecules": "B₂H₁₃N₅O²⁺ + OH⁻ + 2 H₂O", "free_energy_at_25_C_kJ_per_mol": {"ωB97M-V": -17.9, "PBE0-D3(BJ)": -31.7, "r²SCAN-D4": -33.0, "LC-ωPBE-D3(BJ)": -31.2, "ωB97M-V in C-PCM": -15.3}, "energy_without_thermal_terms_by_ωB97M-V_kJ_per_mol": -105.8, "centre": "B5", "centre's_charge": 0.83, "centre's_neighbours": [{"atoms": "B5–N4", "group": "NH₂(B), which leaves", "length_ang": 1.602, "bond_order": 0.69, "charge": -0.69, "hydrogen_bonds_accepted": 0}, {"atoms": "B5–N6", "group": "NH₃", "length_ang": 1.59, "bond_order": 0.68, "charge": -0.67, "hydrogen_bonds_accepted": 0, "angle_from_the_leaving_atom": 107}, {"atoms": "B5–N7", "group": "NH₃", "length_ang": 1.571, "bond_order": 0.72, "charge": -0.69, "hydrogen_bonds_accepted": 0, "angle_from_the_leaving_atom": 109}, {"atoms": "B5–O9", "group": "OH", "length_ang": 1.408, "bond_order": 0.97, "charge": -0.79, "hydrogen_bonds_accepted": 0, "angle_from_the_leaving_atom": 107}]}, {"point": "saddle 5", "what": "Between the two ends of its descents, H22 moves from N7 to O10.", "unstable_mode_per_cm": "853i", "that_mode_mostly_changes": ["O10–H22", "N7–H22"], "free_energy_at_25_C_kJ_per_mol": {"ωB97M-V": -25.2, "PBE0-D3(BJ)": -38.7, "r²SCAN-D4": -42.1, "LC-ωPBE-D3(BJ)": -37.7, "ωB97M-V in C-PCM": -25.6}, "energy_without_thermal_terms_by_ωB97M-V_kJ_per_mol": -104.6, "note": "By ωB97M-V, with the thermal terms, it lies under a neighbouring minimum, and so is no barrier from that side.", "centre": "B5", "centre's_charge": 0.82, "centre's_neighbours": [{"atoms": "B5–N4", "group": "NH₂(B), which leaves", "length_ang": 1.609, "bond_order": 0.68, "charge": -0.69, "hydrogen_bonds_accepted": 0}, {"atoms": "B5–N6", "group": "NH₃", "length_ang": 1.603, "bond_order": 0.67, "charge": -0.67, "hydrogen_bonds_accepted": 0, "angle_from_the_leaving_atom": 105}, {"atoms": "B5–N7", "group": "NH₃", "length_ang": 1.546, "bond_order": 0.77, "charge": -0.74, "hydrogen_bonds_accepted": 0, "angle_from_the_leaving_atom": 111}, {"atoms": "B5–O9", "group": "OH", "length_ang": 1.414, "bond_order": 0.94, "charge": -0.78, "hydrogen_bonds_accepted": 0, "angle_from_the_leaving_atom": 107}], "other_changing_bonds": [{"atoms": "N7–H22", "length_ang": 1.235, "bond_order": 0.48}, {"atoms": "O10–H22", "length_ang": 1.283, "bond_order": 0.37}]}, {"point": "intermediate 5", "what": "an adduct", "molecules": "B₂H₁₂N₅O⁺ + 3 H₂O", "free_energy_at_25_C_kJ_per_mol": {"ωB97M-V": -44.0, "PBE0-D3(BJ)": -49.1, "r²SCAN-D4": -49.4, "LC-ωPBE-D3(BJ)": -51.0, "ωB97M-V in C-PCM": -45.1}, "energy_without_thermal_terms_by_ωB97M-V_kJ_per_mol": -129.3, "centre": "B5", "centre's_charge": 0.81, "centre's_neighbours": [{"atoms": "B5–N4", "group": "NH₂(B), which leaves", "length_ang": 1.622, "bond_order": 0.63, "charge": -0.71, "hydrogen_bonds_accepted": 0}, {"atoms": "B5–N6", "group": "NH₃", "length_ang": 1.62, "bond_order": 0.65, "charge": -0.65, "hydrogen_bonds_accepted": 0, "angle_from_the_leaving_atom": 105}, {"atoms": "B5–N7", "group": "NH₂", "length_ang": 1.51, "bond_order": 0.88, "charge": -0.85, "hydrogen_bonds_accepted": 1, "angle_from_the_leaving_atom": 109}, {"atoms": "B5–O9", "group": "OH", "length_ang": 1.427, "bond_order": 0.92, "charge": -0.8, "hydrogen_bonds_accepted": 0, "angle_from_the_leaving_atom": 111}]}, {"point": "saddle 6", "what": "Between the two ends of its descents, B5–N4 breaks.", "unstable_mode_per_cm": "149i", "that_mode_mostly_changes": ["N4–B5"], "free_energy_at_25_C_kJ_per_mol": {"ωB97M-V": -13.3, "PBE0-D3(BJ)": -17.4, "r²SCAN-D4": -20.6, "LC-ωPBE-D3(BJ)": -12.6, "ωB97M-V in C-PCM": -15.6}, "energy_without_thermal_terms_by_ωB97M-V_kJ_per_mol": -92.1, "centre": "B5", "centre's_charge": 0.85, "centre's_neighbours": [{"atoms": "B5–N4", "group": "NH₂(B), which leaves", "length_ang": 2.351, "bond_order": 0.17, "charge": -0.81, "hydrogen_bonds_accepted": 0}, {"atoms": "B5–N6", "group": "NH₂", "length_ang": 1.433, "bond_order": 1.07, "charge": -0.83, "hydrogen_bonds_accepted": 1, "angle_from_the_leaving_atom": 102}, {"atoms": "B5–N7", "group": "NH₃", "length_ang": 1.548, "bond_order": 0.72, "charge": -0.67, "hydrogen_bonds_accepted": 0, "angle_from_the_leaving_atom": 92}, {"atoms": "B5–O9", "group": "OH", "length_ang": 1.361, "bond_order": 1.08, "charge": -0.73, "hydrogen_bonds_accepted": 0, "angle_from_the_leaving_atom": 101}]}, {"point": "the products' complex", "molecules": "BH₇N₃⁺ + BH₅N₂O + 3 H₂O", "free_energy_at_25_C_kJ_per_mol": {"ωB97M-V": -41.3, "PBE0-D3(BJ)": -48.3, "r²SCAN-D4": -48.2, "LC-ωPBE-D3(BJ)": -40.4, "ωB97M-V in C-PCM": -46.8}, "energy_without_thermal_terms_by_ωB97M-V_kJ_per_mol": -118.7, "centre": "B5", "centre's_charge": 0.83, "centre's_neighbours": [{"atoms": "B5–N4", "group": "NH₂(B), which leaves", "length_ang": 4.652, "bond_order": 0, "charge": -0.83, "hydrogen_bonds_accepted": 1}, {"atoms": "B5–N6", "group": "NH₂", "length_ang": 1.441, "bond_order": 1.04, "charge": -0.84, "hydrogen_bonds_accepted": 1}, {"atoms": "B5–N7", "group": "NH₂", "length_ang": 1.443, "bond_order": 1.02, "charge": -0.86, "hydrogen_bonds_accepted": 1}, {"atoms": "B5–O9", "group": "OH", "length_ang": 1.375, "bond_order": 1.03, "charge": -0.76, "hydrogen_bonds_accepted": 0}]}], "net_reaction": {"about": "That bond's reaction with the neutral reagent, between separate molecules in the continuum with no explicit water, each at 1 mol/L but for water, which is pure. Against eight measured equilibria, ωB97M-V's net reactions are 28 kJ/mol (109%) too favourable for the four in which HF replaces a borate's OH, and 6 (47%) off on average for the rest.", "smiles": "NB(N)NB(N)N + O >> NB(N)N + NB(N)O", "free_energy_at_25_C_kJ_per_mol": {"ωB97M-V": -46.8, "PBE0-D3(BJ)": -45.0, "r²SCAN-D4": -47.7, "LC-ωPBE-D3(BJ)": -47.4, "CCSD(T)": -43.5, "ωB97M-V in C-PCM": -50.6}, "energy_without_thermal_terms_by_ωB97M-V_kJ_per_mol": -21.9}, "starts_in_the_search": 9387, "series": ["B–NHB(NH₂)₂, with NH₂ or OH on the centre, in which what changes is the number of OH groups on the centre", "B(NH₂)₂–NHB(NH₂)₂ with each etchant"], "structures_ang": {"the separate cluster": ["N 0.406 -1.897 -0.592", "B -0.606 -0.896 -0.780", "N -1.677 -1.149 -1.700", "N -0.574 0.367 -0.072", "B 0.423 1.013 0.757", "N 0.056 2.185 1.498", "N 1.764 0.510 0.863", "H 0.322 -2.810 -1.028", "H 1.022 -1.903 0.212", "H -2.373 -0.453 -1.943", "H -1.787 -2.027 -2.196", "H -1.427 0.912 -0.179", "H -0.893 2.539 1.538", "H 0.712 2.712 2.063", "H 2.472 1.025 1.376", "H 2.160 -0.128 0.183"], "the reactants' complex": ["N 0.040 0.444 2.743", "B -0.538 0.865 1.500", "N -0.147 2.133 0.933", "N -1.434 -0.045 0.808", "B -1.848 -0.222 -0.537", "N -1.198 0.603 -1.661", "N -2.780 -1.180 -0.957", "O 1.191 -0.675 -2.252", "O 2.236 1.344 -0.590", "O 1.257 -2.478 -0.236", "O 2.449 -0.631 1.405", "H 0.429 1.124 3.391", "H -0.299 -0.389 3.216", "H -0.812 2.652 0.365", "H 0.363 2.774 1.538", "H -1.801 -0.772 1.421", "H -1.803 0.679 -2.487", "H -0.931 1.554 -1.392", "H -3.249 -1.806 -0.309", "H -3.048 -1.316 -1.926", "H -0.310 0.124 -1.972", "H 1.417 -1.042 -3.120", "H 1.226 -1.428 -1.603", "H 1.403 1.662 -0.170", "H 1.938 0.718 -1.283", "H 1.680 -1.865 0.421", "H 0.345 -2.586 0.076", "H 1.701 -0.316 1.961", "H 2.523 0.073 0.718"], "saddle 1": ["N -1.804 0.959 -1.020", "B -0.847 1.365 -0.020", "N -1.332 1.997 1.192", "N 0.554 1.077 -0.137", "B 1.307 0.250 -1.061", "N 2.728 0.823 -1.427", "N 0.696 -0.457 -2.152", "O -0.087 -2.046 1.432", "O 2.058 -1.052 0.172", "O -2.173 -1.889 -0.496", "O -1.378 -0.222 2.952", "H -1.486 0.816 -1.975", "H -2.730 1.377 -0.998", "H -2.241 2.454 1.173", "H -0.672 2.532 1.753", "H 1.114 1.460 0.623", "H 3.228 1.172 -0.602", "H 3.337 0.130 -1.879", "H 1.296 -0.987 -2.779", "H -0.172 -0.957 -1.983", "H 2.635 1.612 -2.079", "H -0.537 -1.405 2.047", "H 0.061 -2.852 1.950", "H 1.284 -1.441 0.669", "H 2.468 -1.801 -0.292", "H -2.113 -0.919 -0.659", "H -1.455 -2.057 0.149", "H -1.445 0.564 2.344", "H -2.294 -0.502 3.103"], "intermediate 1": ["N -1.297 -1.900 0.159", "B 0.027 -1.503 0.597", "N 0.415 -1.779 1.968", "N 0.890 -0.734 -0.244", "B 0.508 0.056 -1.451", "N 1.851 0.739 -2.053", "N -0.298 -0.667 -2.469", "O -0.201 0.806 2.997", "O -0.317 1.355 -1.082", "O 0.585 2.533 1.045", "O -2.607 0.561 -0.079", "H -1.443 -1.963 -0.847", "H -1.774 -2.644 0.663", "H -0.057 -2.526 2.474", "H 1.403 -1.748 2.208", "H 1.741 -0.424 0.222", "H 2.498 0.014 -2.384", "H 1.638 1.339 -2.857", "H -0.530 -0.132 -3.305", "H 0.100 -1.559 -2.758", "H 2.366 1.313 -1.374", "H -0.052 -0.127 2.686", "H -1.157 0.874 3.143", "H -1.244 1.097 -0.763", "H 0.087 1.846 -0.286", "H 1.552 2.594 1.090", "H 0.325 1.910 1.775", "H -2.755 1.012 0.766", "H -2.255 -0.342 0.159"], "saddle 2": ["N -1.370 0.738 2.002", "B -0.864 1.300 0.789", "N -1.709 2.218 0.031", "N 0.409 0.944 0.239", "B 1.263 -0.264 0.437", "N 2.177 -0.506 -0.748", "N 2.142 -0.093 1.818", "O -2.024 0.114 -1.929", "O 0.430 -1.490 0.726", "O 0.504 -0.265 -2.913", "O -1.698 -1.862 -0.365", "H -0.926 -0.040 2.476", "H -2.303 0.939 2.344", "H -2.522 2.627 0.487", "H -1.253 2.907 -0.563", "H 0.615 1.421 -0.634", "H -2.390 -1.865 0.318", "H 2.847 0.252 -0.895", "H 1.542 0.075 2.632", "H 2.721 -0.913 2.031", "H -2.007 0.900 -1.323", "H 2.775 0.711 1.743", "H 0.935 -2.318 0.741", "H 2.723 -1.367 -0.676", "H -1.894 -1.057 -0.994", "H 0.540 -1.071 -3.448", "H 1.140 -0.425 -2.140", "H -0.686 -1.675 0.149", "H -1.118 0.066 -2.333"], "intermediate 2": ["N 2.049 -0.212 -0.556", "B 1.785 -0.455 0.940", "N 2.881 -0.264 1.810", "N 0.480 -0.819 1.302", "B -0.768 -1.045 0.454", "N -1.373 -2.508 0.945", "N -1.830 0.027 0.701", "O -1.093 2.251 -0.557", "O 1.579 2.553 -0.916", "O -1.537 0.692 -2.760", "O -0.468 -1.228 -0.959", "H 1.283 -0.673 -1.085", "H 1.985 0.813 -0.767", "H 3.805 0.009 1.492", "H 2.811 -0.385 2.815", "H -2.484 0.633 -2.957", "H -1.579 -2.535 1.949", "H -2.242 -2.738 0.452", "H -2.745 -0.212 0.313", "H -1.976 0.207 1.696", "H -1.384 1.425 -0.002", "H 0.596 2.508 -0.786", "H -1.648 2.991 -0.268", "H 2.961 -0.549 -0.879", "H -0.707 -3.264 0.753", "H -1.461 1.393 -2.069", "H 1.699 2.885 -1.819", "H 0.326 -0.894 2.307", "H -0.944 -0.608 -1.547"], "saddle 3": ["N 2.068 -0.181 -0.565", "B 1.801 -0.451 0.925", "N 2.892 -0.272 1.801", "N 0.496 -0.826 1.281", "B -0.743 -1.043 0.429", "N -1.418 -2.447 0.945", "N -1.791 0.081 0.655", "O -1.064 2.158 -0.559", "O 1.528 2.557 -0.884", "O -1.532 0.672 -2.723", "O -0.443 -1.239 -0.974", "H 1.323 -0.655 -1.110", "H 1.975 0.848 -0.761", "H 3.816 0.008 1.492", "H 2.818 -0.409 2.804", "H -2.485 0.624 -2.894", "H -1.639 -2.444 1.947", "H -2.289 -2.656 0.444", "H -2.714 -0.151 0.275", "H -1.931 0.275 1.650", "H -1.419 1.189 0.075", "H 0.533 2.469 -0.763", "H -1.627 2.906 -0.313", "H 2.992 -0.486 -0.885", "H -0.780 -3.232 0.780", "H -1.430 1.349 -1.995", "H 1.647 2.912 -1.778", "H 0.343 -0.918 2.284", "H -0.926 -0.639 -1.582"], "intermediate 3": ["N 1.940 -1.953 0.677", "B 1.316 -0.753 1.135", "N 2.149 0.294 1.724", "N -0.086 -0.509 0.959", "B -1.036 -1.245 0.074", "N -0.691 -1.014 -1.486", "N -2.499 -0.607 0.262", "O -2.288 2.207 -0.330", "O -0.002 1.800 -1.781", "O 2.411 1.923 -0.545", "O -1.088 -2.680 0.225", "H 1.419 -2.724 0.274", "H 2.920 -2.156 0.838", "H 3.059 0.024 2.094", "H 1.693 0.945 2.362", "H 2.373 1.368 0.287", "H 0.184 -1.499 -1.708", "H -1.402 -1.381 -2.129", "H -2.819 -0.753 1.225", "H -2.514 0.420 0.082", "H -2.096 2.741 0.455", "H -1.434 2.157 -0.825", "H -3.196 -1.046 -0.350", "H 0.080 2.265 -2.627", "H -0.535 -0.012 -1.703", "H 2.662 2.810 -0.246", "H 0.883 1.887 -1.336", "H -0.383 0.423 1.238", "H -1.019 -2.930 1.156"], "saddle 4": ["N 2.133 -1.733 1.223", "B 1.132 -0.759 1.016", "N 0.620 0.058 2.055", "N 0.568 -0.571 -0.369", "B -0.831 -1.181 -0.652", "N -1.913 -0.562 0.312", "N -1.245 -0.708 -2.132", "O -1.881 2.236 -0.039", "O 2.546 2.559 0.783", "O 0.563 1.905 -0.886", "O -0.925 -2.598 -0.533", "H 2.452 -2.360 0.492", "H 2.577 -1.889 2.122", "H 0.946 -0.014 3.013", "H 0.023 0.861 1.890", "H 1.216 -0.989 -1.045", "H -1.709 -0.804 1.289", "H -1.970 0.485 0.256", "H -2.182 -1.042 -2.390", "H -1.238 0.313 -2.248", "H -0.930 2.201 -0.386", "H -1.846 2.779 0.763", "H -0.596 -1.092 -2.830", "H 1.821 2.350 0.125", "H -2.846 -0.938 0.106", "H 0.717 2.047 -1.831", "H 2.412 1.903 1.484", "H 0.571 0.606 -0.642", "H -0.184 -3.065 -0.943"], "intermediate 4": ["N -0.302 -1.894 2.886", "B -0.137 -2.301 1.552", "N -0.928 -3.249 0.882", "N 0.965 -1.609 0.740", "B 0.620 -0.271 -0.071", "N -0.524 -0.630 -1.116", "N 0.021 0.791 0.919", "O 1.872 2.747 -1.521", "O 1.809 0.150 -0.698", "O -0.459 2.998 -0.463", "O -1.572 1.675 -2.369", "H 0.298 -1.215 3.343", "H -1.013 -2.288 3.495", "H -1.686 -3.747 1.338", "H -0.745 -3.562 -0.066", "H 1.363 -2.268 0.059", "H -1.364 -1.048 -0.698", "H -0.848 0.215 -1.648", "H 0.694 1.009 1.662", "H -0.841 0.489 1.385", "H 1.778 2.865 -2.478", "H -0.202 1.732 0.411", "H 1.808 1.075 -1.049", "H -0.174 -1.302 -1.809", "H 1.751 -1.367 1.356", "H 0.957 2.967 -1.127", "H -0.809 3.808 -0.067", "H -1.139 1.938 -3.195", "H -1.189 2.292 -1.652"], "saddle 5": ["N -0.612 -1.558 2.969", "B -0.302 -2.151 1.731", "N -0.964 -3.258 1.174", "N 0.849 -1.533 0.930", "B 0.452 -0.323 -0.055", "N 1.832 0.144 -0.722", "N -0.093 0.881 0.747", "O -1.869 1.081 -2.415", "O -0.444 -0.839 -1.020", "O -0.636 2.767 -0.827", "O 1.509 2.514 -2.315", "H -0.085 -0.790 3.370", "H -1.361 -1.897 3.564", "H -1.744 -3.718 1.632", "H -0.743 -3.634 0.259", "H 1.290 -2.263 0.357", "H 2.241 -0.615 -1.278", "H 1.699 0.954 -1.369", "H 0.555 1.213 1.469", "H -0.960 0.634 1.232", "H -2.814 1.015 -2.216", "H -0.363 1.842 0.019", "H -0.943 -0.158 -1.528", "H 2.545 0.430 -0.040", "H 1.581 -1.215 1.577", "H -1.523 1.823 -1.833", "H -0.982 3.558 -0.390", "H 0.677 2.736 -1.796", "H 1.210 2.362 -3.224"], "intermediate 5": ["N 2.441 0.299 0.718", "B 1.929 -0.820 0.035", "N 2.539 -2.090 0.005", "N 0.595 -0.660 -0.681", "B -0.768 -0.884 0.170", "N -0.715 -2.439 0.619", "N -0.769 0.048 1.358", "O 0.659 2.080 -1.775", "O -1.913 -0.788 -0.676", "O -0.778 2.600 0.480", "O -2.934 1.817 -1.018", "H 1.982 1.203 0.726", "H 3.314 0.274 1.235", "H 3.425 -2.284 0.461", "H 2.180 -2.868 -0.539", "H 0.550 -1.295 -1.486", "H -0.686 -3.081 -0.182", "H 0.084 -2.668 1.221", "H 0.016 -0.079 1.999", "H -1.622 -0.054 1.910", "H 0.043 2.201 -2.513", "H -0.744 1.665 0.889", "H -2.232 0.131 -0.804", "H -1.564 -2.666 1.149", "H 0.537 0.293 -1.091", "H 0.174 2.416 -0.984", "H -0.685 3.236 1.204", "H -2.831 2.139 -1.926", "H -2.227 2.274 -0.503"], "saddle 6": ["N -0.350 2.538 -1.916", "B -0.742 2.374 -0.563", "N -2.138 2.448 -0.184", "N 0.243 1.978 0.434", "B 0.506 -0.340 0.725", "N 1.732 -0.398 1.465", "N 0.634 -0.569 -0.801", "O -2.764 -0.305 -0.331", "O -0.674 -0.652 1.328", "O 1.153 -3.333 -1.092", "O 2.329 -3.218 1.386", "H -1.001 2.777 -2.657", "H 0.612 2.458 -2.228", "H -2.779 2.936 -0.805", "H -2.361 2.642 0.790", "H 1.209 2.240 0.247", "H 2.580 -0.020 1.046", "H 1.550 -3.427 -0.190", "H 1.423 -0.060 -1.215", "H -0.210 -0.293 -1.315", "H -2.656 0.685 -0.311", "H 0.791 -1.593 -0.986", "H -1.473 -0.612 0.741", "H 1.683 -0.170 2.456", "H 0.016 2.174 1.407", "H -3.641 -0.477 0.044", "H 0.348 -3.873 -1.072", "H 2.134 -2.253 1.497", "H 1.844 -3.656 2.101"], "the products' complex": ["N 1.261 -0.046 1.573", "B 1.693 0.533 0.377", "N 1.399 -0.227 -0.917", "N 2.302 1.809 0.250", "B -2.062 0.324 -0.378", "N -2.738 -0.878 0.039", "N -1.374 0.374 -1.645", "O 1.248 -3.039 -0.541", "O -2.000 1.371 0.512", "O -0.689 -2.434 1.284", "O -0.215 3.295 -0.263", "H 0.710 -0.902 1.614", "H 1.376 0.417 2.469", "H 2.008 0.048 -1.694", "H 0.406 -0.036 -1.223", "H 2.811 2.065 -0.593", "H -3.390 -0.808 0.817", "H -3.075 -1.525 -0.670", "H -1.182 1.286 -2.055", "H -1.617 -0.307 -2.361", "H 0.544 -2.929 0.146", "H 1.465 -1.265 -0.801", "H 1.994 -3.448 -0.078", "H 2.646 2.297 1.073", "H -1.399 2.102 0.230", "H -1.418 -1.914 0.854", "H -1.131 -3.141 1.777", "H 0.656 2.876 -0.075", "H -0.230 4.098 0.280"]}, "run_times": ["search by a learned potential (OrbMol-v2) plus a model of solvation (29 atoms): 662 s on 32 vCPUs (AMD EPYC).", "convergence of saddles, with the descents to their ends, by B3LYP-D4 in C-PCM water, in PySCF, 7 runs (29 atoms): 386 to 892 s each on 8 vCPUs (AMD EPYC, Intel Xeon).", "relaxation of the lowest candidates by B3LYP-D4 in C-PCM water, in PySCF, 7 runs (29 atoms): 286 to 436 s each on 8 vCPUs (AMD EPYC, Intel Xeon).", "vibrations by B3LYP-D4 in C-PCM water, in PySCF, 13 runs (29 atoms): 782 to 1,262 s each on 16 vCPUs (AMD EPYC, Intel Xeon).", "def2-TZVPD single points in PySCF, in four functionals in SMD water, and in ωB97M-V also in C-PCM and a vacuum, 20 runs (3 to 29 atoms): 18 to 1,227 s each on 4 vCPUs (AMD EPYC, Intel Xeon).", "search by a learned potential (OrbMol-v2) plus a model of solvation, 2 runs (13 to 16 atoms): 234 to 310 s each on 16 vCPUs (AMD EPYC).", "relaxation of the lowest candidates by B3LYP-D4 in C-PCM water, in PySCF, 5 runs (3 to 16 atoms): 17 to 107 s each on 4 vCPUs (AMD EPYC, Intel Xeon).", "vibrations by B3LYP-D4 in C-PCM water, in PySCF, 5 runs (3 to 16 atoms): 7 to 451 s each on 4 vCPUs (AMD EPYC, Intel Xeon).", "search by a learned potential (OrbMol-v2) plus a model of solvation, 3 runs (3 to 10 atoms): 10 to 273 s each on 4 vCPUs (AMD EPYC, Intel Xeon)."]}